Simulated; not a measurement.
{"material": "amorphous SiO₂/largely crystalline HfO₂ with an oxide layer of 50% Be and 50% Ce", "family": "dipole layers between amorphous silica and largely crystalline hafnia", "design": {"dopant": "Be", "codopant": "Ce", "share": 50}, "added_cations_1e14_per_cm2": {"Be": 3.63, "Ce": 3.63}, "method": "Learned potentials made this structure. NEP89 quenched the two films, and PET-MAD relaxed them, and then, with every mass set to 25 u, melted the middle of the stack at 5000 K, held it at 3200 K for 4.5 ps, cooled it to 1400 K in 9 ps and then to 100 K, and relaxed it. r²SCAN at 500 eV (PAW, Γ point, dipole correction) then relaxed it for up to 12 steps, towards 0.12 eV/Å. Atoms tagged 0 stayed where the potentials put them, and those tagged 2 moved as one body. The undoped stacks' and crystalline oxides' values were calculated beforehand in the DFT code, with the same PAW files. A threshold shift is the vacuum step of a blank, which is the same stack with a layer of HfO₂, less this stack's.", "check_against_measurements": "This method missed its check: for six elements, differences between mean shifts were 0.32 V off, where 0.25 was allowed and predicting no change gives 0.44. That supports a large change's direction, and not its size. The other quantities are unchecked. No measured shift was compared for Be. No measured shift was compared for Ce.", "limits": "There is no silicon channel, gate metal or fixed charge, and the layer was put at the interface by hand. The potentials have no explicit long-range electrostatics. PET-MAD's energies favour large dipoles more than r²SCAN's do, so it probably exaggerates differences between layers. The slab's free faces can set its gap. The melt's height is fixed by an assumed volume for each oxide, which the added thickness mostly repeats.", "note": "This is one small glass. Its step scatters from glass to glass by 0.6 to 1.2 V, depending on the layer, so only the mean of many is a prediction. A state's shares are as the DFT code divides it among the atoms, and another division would give other shares.", "zero_of_the_shifts": "The blank only adds HfO₂ to HfO₂, which should shift nothing, yet its vacuum step lies 0.26 ± 0.05 V from that of the stack with no layer, for an unknown cause. So the zero of these shifts is unsure by about that much, and those from the blank were mostly more negative than the measured ones.", "threshold_shift_of_all_cells_V": {"mean": -0.338, "standard_error": 0.061, "cells": 125, "mean_from_the_stack_with_no_layer": -0.088}, "r2SCAN": {"vacuum_step_hafnia_less_silica_eV": -0.608, "slab_gap_eV": 1.718, "highest_filled_state_shares": {"O": 0.95, "Si": 0.01, "Hf": 0.04, "Be": 0.01, "Ce": 0.0}, "lowest_empty_state_shares": {"O": 0.03, "Si": 0.0, "Hf": 0.0, "Be": 0.0, "Ce": 0.96}, "threshold_shift_V": -0.98, "largest_force_left_eV_per_angstrom": 0.098, "dopants": {"Be": {"effective_coordination_number": 3.13, "oxygen_bond_angstrom": 1.575, "share_of_its_oxygens_on_Si": 0.17, "share_of_its_oxygens_on_Hf": 0.67}, "Ce": {"effective_coordination_number": 4.03, "oxygen_bond_angstrom": 2.153, "share_of_its_oxygens_on_Si": 0.36, "share_of_its_oxygens_on_Hf": 0.43}}, "Si_O_Si_bridges": 42, "oxygens_on_one_Si": 12, "O_O_bonds": 0}, "structure_from_the_learned_potentials": {"cell_angstrom": [10.5, 10.5, 29.0], "elements": "O Si O O Si O O O O O O O Si Si O O Si Si O O Si O O O O O O Si Si O Si Si O Si Si Si O Si O O O Si Si O O O O O Si Si O O Si Si O O O O O O Si O O O O Si O O O O Si O O O O Hf O O Hf O O O O O O O Hf O O O O O O Hf O O O O Hf O O O Hf Hf O O Hf Hf O O O O O O O O Hf O Hf O Hf Hf O Hf O Hf O Hf O Hf Hf O Hf O O Hf O Hf Hf O O Hf O Hf Be O Be O Ce O Be O O O Ce O Ce O Be O Ce O O O", "tags": "11101010001001110000010010011111101100010101111100010010000101001011001012222211221111222121212211221211112221111112122212222121211121212221121111111111111111111111", "positions_angstrom": [[10.194, 4.116, 10.058], [5.432, 5.672, 14.577], [9.101, 10.413, 12.155], [10.174, 3.996, 5.478], [5.814, 4.538, 11.893], [6.128, 1.006, 5.956], [5.164, 1.914, 9.943], [4.032, 7.667, 8.579], [0.287, 7.834, 7.794], [8.171, 8.088, 8.143], [2.385, 0.901, 12.154], [9.475, 1.37, 5.869], [5.433, 10.312, 6.85], [4.106, 3.334, 9.578], [9.918, 8.876, 10.088], [0.27, 1.212, 10.492], [9.619, 8.668, 8.544], [2.504, 10.096, 7.112], [2.319, 4.42, 5.856], [2.261, 8.677, 6.31], [0.765, 8.012, 6.25], [7.098, 7.135, 10.236], [1.303, 0.606, 6.739], [10.314, 9.224, 5.639], [9.988, 4.82, 12.75], [5.412, 8.695, 6.533], [7.575, 3.194, 5.78], [10.047, 3.726, 11.622], [2.458, 7.891, 12.486], [5.506, 10.216, 13.591], [8.024, 6.615, 11.483], [9.196, 1.084, 11.066], [8.975, 2.527, 11.782], [4.936, 7.294, 7.275], [3.711, 3.144, 15.403], [1.65, 1.897, 11.122], [6.409, 2.52, 8.082], [6.594, 1.3, 9.144], [6.242, 6.45, 7.722], [2.721, 2.623, 10.103], [8.523, 5.543, 8.702], [0.28, 7.712, 10.803], [10.264, 0.127, 6.523], [7.927, 1.022, 9.983], [1.065, 3.153, 12.016], [0.904, 8.383, 12.137], [5.152, 5.582, 12.955], [7.996, 7.715, 12.67], [9.132, 2.937, 6.186], [0.816, 5.0, 6.11], [6.099, 10.469, 8.333], [1.583, 7.399, 9.853], [6.217, 2.586, 6.457], [9.75, 4.507, 8.576], [2.442, 3.418, 14.399], [9.269, 3.171, 7.791], [0.504, 5.069, 7.708], [4.152, 6.164, 6.399], [0.719, 6.55, 5.546], [3.358, 8.485, 11.173], [3.755, 4.588, 6.629], [4.808, 4.348, 15.249], [2.544, 9.824, 8.704], [3.454, 4.271, 8.193], [3.088, 9.211, 17.042], [7.463, 6.754, 8.715], [4.87, 4.462, 10.497], [0.154, 10.165, 17.365], [3.888, 0.28, 6.709], [4.923, 3.544, 6.131], [2.903, 8.369, 9.558], [9.679, 10.195, 7.986], [1.046, 7.738, 16.593], [2.825, 2.574, 21.502], [0.1, 2.566, 21.697], [4.229, 7.816, 21.992], [2.858, 0.817, 23.453], [8.109, 0.818, 23.453], [0.387, 5.713, 16.748], [5.459, 9.437, 18.133], [0.093, 6.062, 21.701], [8.103, 4.317, 23.468], [0.509, 6.105, 18.787], [4.16, 7.624, 19.906], [9.622, 6.594, 10.988], [6.899, 7.364, 18.878], [9.476, 4.313, 21.992], [2.853, 4.314, 23.462], [0.419, 0.811, 23.512], [2.113, 5.71, 15.492], [2.817, 6.06, 21.505], [6.624, 1.13, 16.376], [8.067, 6.06, 21.507], [8.659, 6.14, 19.149], [8.076, 2.576, 21.506], [0.1, 9.561, 21.693], [8.239, 9.711, 18.405], [9.295, 4.196, 19.82], [1.567, 2.565, 23.084], [8.106, 7.814, 23.458], [9.435, 7.819, 19.936], [5.665, 7.82, 23.522], [7.361, 2.93, 19.378], [1.289, 4.958, 13.745], [6.918, 4.853, 18.966], [9.531, 1.019, 15.168], [4.229, 4.317, 21.992], [6.818, 2.568, 23.089], [5.346, 9.565, 21.7], [4.8, 7.026, 15.235], [3.845, 0.751, 19.801], [5.596, 2.425, 18.907], [1.566, 8.905, 19.05], [4.2, 4.584, 19.82], [8.607, 2.136, 18.049], [0.415, 7.814, 23.517], [5.284, 6.141, 18.947], [5.669, 0.817, 23.514], [9.481, 7.812, 21.989], [5.662, 4.317, 23.521], [10.1, 9.62, 19.302], [4.235, 0.819, 21.988], [2.854, 7.813, 23.459], [6.813, 6.066, 23.092], [5.35, 2.569, 21.699], [0.133, 2.8, 18.825], [5.343, 6.068, 21.706], [3.61, 9.43, 19.069], [2.824, 9.564, 21.504], [2.305, 5.82, 19.469], [2.932, 7.508, 15.788], [3.513, 2.988, 17.004], [1.566, 9.561, 23.084], [2.711, 8.52, 13.969], [8.076, 9.564, 21.505], [3.526, 2.614, 18.934], [0.412, 4.312, 23.518], [9.486, 0.813, 21.987], [6.816, 9.565, 23.086], [1.685, 1.565, 18.283], [7.406, 9.204, 15.903], [1.562, 6.061, 23.088], [9.916, 0.97, 19.933], [8.438, 0.44, 16.723], [1.281, 0.772, 17.03], [3.535, 6.275, 17.859], [8.798, 9.077, 12.86], [2.296, 6.274, 12.631], [0.546, 0.103, 14.112], [4.342, 1.717, 14.833], [1.38, 8.953, 17.455], [1.753, 0.647, 15.586], [1.818, 3.9, 19.405], [0.18, 3.778, 17.143], [4.637, 1.253, 12.697], [5.812, 3.037, 12.483], [8.458, 7.271, 15.119], [7.355, 5.13, 11.69], [6.888, 8.9, 18.506], [8.95, 6.362, 17.191], [5.386, 10.172, 15.839], [7.022, 5.78, 14.845], [9.61, 8.915, 14.187], [10.205, 5.92, 14.86]]}, "structure_after_r2SCAN": {"cell_angstrom": [10.5, 10.5, 29.0], "elements": "O Si O O Si O O O O O O O Si Si O O Si Si O O Si O O O O O O Si Si O Si Si O Si Si Si O Si O O O Si Si O O O O O Si Si O O Si Si O O O O O O Si O O O O Si O O O O Si O O O O Hf O O Hf O O O O O O O Hf O O O O O O Hf O O O O Hf O O O Hf Hf O O Hf Hf O O O O O O O O Hf O Hf O Hf Hf O Hf O Hf O Hf O Hf Hf O Hf O O Hf O Hf Hf O O Hf O Hf Be O Be O Ce O Be O O O Ce O Ce O Be O Ce O O O", "tags": "11101010001001110000010010011111101100010101111100010010000101001011001012222211221111222121212211221211112221111112122212222121211121212221121111111111111111111111", "positions_angstrom": [[10.226, 4.153, 10.057], [5.613, 5.836, 14.432], [9.129, 10.486, 12.079], [10.174, 3.996, 5.478], [5.877, 4.637, 11.82], [6.128, 1.006, 5.956], [5.184, 1.927, 9.95], [4.032, 7.667, 8.579], [0.287, 7.834, 7.794], [8.171, 8.088, 8.143], [2.396, 0.896, 12.088], [9.475, 1.37, 5.869], [5.433, 10.312, 6.85], [4.134, 3.367, 9.561], [9.945, 8.883, 10.082], [0.29, 1.257, 10.412], [9.619, 8.668, 8.544], [2.504, 10.096, 7.112], [2.319, 4.42, 5.856], [2.261, 8.677, 6.31], [0.765, 8.012, 6.25], [7.116, 7.169, 10.229], [1.303, 0.606, 6.739], [10.314, 9.224, 5.639], [10.083, 4.842, 12.77], [5.412, 8.695, 6.533], [7.575, 3.194, 5.78], [10.102, 3.761, 11.629], [2.538, 7.973, 12.449], [5.566, 10.365, 13.477], [8.079, 6.679, 11.464], [9.227, 1.154, 11.006], [9.001, 2.582, 11.742], [4.936, 7.294, 7.275], [3.911, 3.338, 15.281], [1.668, 1.906, 11.068], [6.409, 2.52, 8.082], [6.594, 1.3, 9.144], [6.242, 6.45, 7.722], [2.767, 2.647, 10.096], [8.523, 5.543, 8.702], [0.334, 7.739, 10.8], [10.264, 0.127, 6.523], [7.953, 1.066, 9.937], [1.099, 3.133, 11.99], [0.974, 8.451, 12.108], [5.232, 5.744, 12.828], [8.062, 7.83, 12.604], [9.132, 2.937, 6.186], [0.816, 5.0, 6.11], [6.099, 10.469, 8.333], [1.62, 7.41, 9.84], [6.217, 2.586, 6.457], [9.75, 4.507, 8.576], [2.672, 3.613, 14.247], [9.269, 3.171, 7.791], [0.504, 5.069, 7.708], [4.152, 6.164, 6.399], [0.719, 6.55, 5.546], [3.414, 8.556, 11.128], [3.755, 4.588, 6.629], [5.018, 4.523, 15.139], [2.544, 9.824, 8.704], [3.454, 4.271, 8.193], [3.305, 9.454, 16.91], [7.463, 6.754, 8.715], [4.932, 4.507, 10.429], [0.396, 10.416, 17.194], [3.888, 0.28, 6.709], [4.923, 3.544, 6.131], [2.922, 8.389, 9.548], [9.679, 10.195, 7.986], [1.269, 7.978, 16.492], [3.082, 2.888, 21.346], [0.357, 2.88, 21.541], [4.486, 8.129, 21.836], [3.115, 1.131, 23.297], [8.366, 1.132, 23.298], [0.533, 5.99, 16.634], [5.669, 9.733, 18.026], [0.35, 6.376, 21.545], [8.36, 4.63, 23.312], [0.723, 6.38, 18.657], [4.375, 7.917, 19.755], [9.678, 6.62, 10.996], [7.12, 7.675, 18.766], [9.733, 4.627, 21.836], [3.11, 4.628, 23.307], [0.676, 1.125, 23.356], [2.271, 5.884, 15.419], [3.074, 6.374, 21.349], [6.806, 1.433, 16.219], [8.324, 6.374, 21.351], [8.884, 6.437, 19.059], [8.333, 2.89, 21.351], [0.357, 9.874, 21.537], [8.453, 10.009, 18.248], [9.536, 4.491, 19.669], [1.824, 2.879, 22.929], [8.363, 8.127, 23.302], [9.678, 8.13, 19.781], [5.922, 8.134, 23.366], [7.586, 3.219, 19.242], [1.393, 5.092, 13.71], [7.139, 5.158, 18.888], [9.71, 1.191, 14.995], [4.486, 4.631, 21.836], [7.075, 2.882, 22.933], [5.603, 9.879, 21.544], [5.03, 7.198, 15.113], [4.078, 1.058, 19.651], [5.819, 2.756, 18.764], [1.788, 9.187, 18.915], [4.41, 4.898, 19.668], [8.814, 2.425, 17.891], [0.672, 8.128, 23.361], [5.524, 6.443, 18.83], [5.926, 1.131, 23.359], [9.738, 8.125, 21.833], [5.919, 4.63, 23.365], [10.322, 9.925, 19.138], [4.492, 1.132, 21.832], [3.111, 8.127, 23.304], [7.07, 6.38, 22.936], [5.608, 2.883, 21.543], [0.353, 3.082, 18.659], [5.6, 6.382, 21.55], [3.807, 9.728, 18.954], [3.081, 9.878, 21.348], [2.525, 6.116, 19.335], [3.164, 7.634, 15.769], [3.702, 3.224, 16.876], [1.823, 9.875, 22.928], [2.845, 8.606, 13.908], [8.333, 9.878, 21.349], [3.744, 2.906, 18.813], [0.669, 4.626, 23.362], [9.743, 1.127, 21.831], [7.073, 9.879, 22.93], [1.888, 1.826, 18.133], [7.541, 9.481, 15.796], [1.819, 6.374, 22.933], [10.132, 1.274, 19.77], [8.592, 0.744, 16.576], [1.507, 1.032, 16.866], [3.763, 6.574, 17.702], [8.877, 9.177, 12.797], [2.372, 6.355, 12.547], [0.712, 0.182, 14.032], [4.517, 1.889, 14.75], [1.628, 9.212, 17.316], [1.966, 0.894, 15.412], [2.039, 4.192, 19.245], [0.383, 4.043, 16.969], [4.663, 1.383, 12.62], [5.84, 3.16, 12.447], [8.536, 7.46, 15.042], [7.436, 5.175, 11.643], [7.106, 9.202, 18.369], [9.107, 6.623, 17.089], [5.548, 10.436, 15.753], [7.211, 5.887, 14.628], [9.705, 9.044, 14.107], [10.354, 6.194, 14.75]]}, "run_times": ["melt and quench of 2 cells with the learned potential PET-MAD, 64 runs (164 atoms): 2,115 to 5,025 s each on 4 vCPUs (AMD EPYC, Intel Xeon).", "r²SCAN relaxation, 128 runs (164 atoms): 393 to 2,494 s each on 16 vCPUs (AMD EPYC, Intel Xeon).", "HSE06 single point, 4 runs (164 atoms): 397 to 763 s each on 16 vCPUs (AMD EPYC)."]}